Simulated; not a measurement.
{"material": "amorphous Si₇₀Zn₂₄Al₆ oxide", "nominal_atomic_percent": {"Al": 2.2, "O": 63.37, "Si": 25.64, "Zn": 8.79}, "how_its_cells_were_made": "The learned potential PET-MAD-S 1.6 cooled 6 melts of about 101 atoms (starting temperature 3900 to 4200 K) at 85 to 93 K/ps, with its pressure corrected to DFT's, to 45% of their starting temperature, and then to 300 K in a few ps. VASP, in r²SCAN+rVV10 without spin, then relaxed each glass's atoms and volume at 0 K. Springs kept the hot anions from pairing. So fast a quench leaves more disorder than a real glass has, and the composition may really crystallise or unmix.", "cell": "Number 4 of 6. One cell's values scatter about the glass's.", "atoms_in_the_cell": {"Al": 2, "O": 64, "Si": 26, "Zn": 9}, "structure": {"method": "A learned potential's quench, last relaxed in r²SCAN+rVV10 by our DFT code.", "cubic_cell_side_angstrom": 11.343, "positions_angstrom": {"Al": [[10.89, 9.25, 8.48], [8.23, 4.06, 3.27]], "O": [[0.3, 1.65, 3.39], [0.19, 3.43, 10.72], [4.96, 8.14, 7.76], [2.56, 8.64, 2.84], [2.55, 10.09, 5.17], [10.76, 1.22, 9.7], [5.99, 7.72, 10.27], [4.03, 6.86, 5.56], [5.03, 4.6, 0.95], [2.48, 1.94, 5.72], [4.71, 11.34, 7.71], [9.89, 1.03, 7.17], [9.4, 3.0, 3.89], [5.85, 0.87, 9.96], [9.39, 10.3, 8.64], [2.57, 3.53, 2.81], [4.54, 2.15, 3.6], [4.32, 10.5, 3.23], [5.45, 0.51, 1.23], [8.33, 4.35, 1.53], [9.33, 5.86, 8.7], [0.47, 6.07, 10.23], [7.4, 0.56, 7.87], [1.85, 6.18, 2.79], [0.79, 2.22, 7.66], [1.81, 11.2, 2.82], [9.52, 2.25, 0.49], [0.47, 8.63, 5.11], [2.41, 8.15, 7.03], [3.72, 5.95, 8.03], [5.74, 2.08, 5.97], [1.33, 7.83, 0.67], [8.83, 6.31, 6.12], [6.52, 9.85, 9.05], [6.91, 2.45, 0.45], [0.7, 9.98, 7.39], [7.0, 10.49, 2.89], [6.72, 3.45, 3.74], [8.68, 10.34, 6.06], [5.48, 9.27, 1.11], [3.79, 7.02, 1.14], [8.49, 8.28, 4.41], [7.43, 4.33, 7.81], [6.46, 6.83, 1.31], [11.04, 8.61, 10.08], [8.32, 4.11, 10.3], [4.16, 3.24, 8.0], [8.0, 8.78, 0.39], [7.53, 7.67, 8.06], [10.08, 8.06, 7.45], [4.84, 5.94, 3.2], [0.29, 3.38, 5.27], [2.06, 4.34, 6.88], [0.07, 4.21, 2.73], [0.49, 1.09, 0.81], [8.49, 5.8, 3.54], [7.87, 0.01, 0.1], [2.33, 4.31, 9.53], [10.18, 7.03, 0.76], [6.5, 6.6, 5.08], [9.86, 3.34, 8.34], [4.92, 4.39, 5.29], [10.38, 10.79, 2.36], [1.85, 4.78, 0.71]], "Si": [[8.93, 6.95, 7.61], [8.8, 11.23, 7.41], [0.02, 7.4, 11.11], [8.07, 6.76, 4.77], [10.97, 3.08, 3.82], [10.66, 1.96, 8.24], [5.07, 5.93, 4.78], [6.53, 0.94, 0.08], [6.02, 0.02, 8.58], [10.95, 1.99, 11.12], [6.48, 8.21, 0.4], [5.0, 6.04, 1.6], [1.39, 2.97, 6.36], [2.76, 10.05, 3.55], [5.51, 2.96, 4.64], [3.1, 4.45, 8.13], [2.36, 7.41, 1.83], [3.74, 7.27, 7.1], [1.5, 9.22, 6.18], [8.69, 4.37, 8.75], [8.28, 3.29, 0.32], [1.57, 4.67, 2.29], [1.19, 4.68, 10.59], [0.3, 0.41, 2.3], [6.2, 8.26, 8.75], [5.53, 10.52, 2.16]], "Zn": [[2.56, 1.86, 3.8], [5.94, 3.43, 7.4], [7.65, 10.05, 4.55], [10.05, 8.82, 5.53], [8.68, 10.41, 1.64], [3.99, 1.47, 6.85], [4.44, 3.31, 2.08], [8.37, 9.93, 10.2], [8.75, 6.28, 1.55]]}}, "density": {"method": "The volume that VASP's r²SCAN+rVV10 gave after the learned potential's quench.", "known_error": "It was 4% from the measured density (root mean square) in 45 oxide glasses and dense films.", "g_per_cm3": 2.73}, "thermal_conductivity": {"method": "Calculated by the harmonic theory of Allen and Feldman, in r²SCAN+rVV10 without spin, by our plane-wave PAW DFT code. That relaxed the cell's atoms again at its volume, to 0.003 eV/Å, and found its force constants by perturbation theory, at 500 eV and Γ. They were interpolated to 4×4×4 wavevectors, with the long-ranged forces of the Born charges. A mode's diffusivity sums its couplings to the others by the heat flux, and we gave that sum's delta function a Gaussian's standard deviation of 1.4 meV, which is four spacings of the lower half of the modes. The modes have Bose–Einstein statistics, and the structure is frozen at every temperature. Anharmonicity, the long free paths of sound waves, any electrons' heat and a film's interfaces are left out.", "known_error": "It usually reads low, and it failed its check on films. For about 55 bulk oxide glasses at room temperature, it gave a median 0.8 of the measured value, and 0.65 to 1.1 for eight in ten. About a quarter of those were measured as diffusivities, which we multiplied by our own heat capacities. For 19 oxide and nitride films the median was 0.8 too, but that range was 0.5 to 1.6, and it predicted the changes between one laboratory's films no better than assuming none. In–Zn and In–Ga–Zn oxides read 0.45 to 0.75, and no oxide of Hf or Zr could be checked. Other temperatures are nearly unchecked, and the cold values can be much lower still, as Si₃N₄'s was at 100 K.", "cautions": ["Some of these results are doubtful; see the notes after them."], "at_300_k_w_per_m_k": 0.787, "along_x_y_and_z_at_300_k_w_per_m_k": [0.766, 0.701, 0.895], "by_temperature_w_per_m_k": {"100 K": 0.419, "150 K": 0.562, "200 K": 0.661, "250 K": 0.733, "300 K": 0.787, "400 K": 0.862, "500 K": 0.909, "600 K": 0.94}, "notes_on_the_results": {"cautions": ["In this cell, some interpolated modes away from Γ are imaginary, and are left out."]}}, "dielectric_response": {"method": "Perturbation theory in r²SCAN+rVV10 by our DFT code, on a shifted 2×2×2 mesh, with the ions' part from the harmonic modes at Γ. One soft mode can dominate that part in a cell.", "known_error": "These weren't themselves checked against measurements. In 356 oxide cells both constants were a median 2% above those of a method in VASP, whose static constant erred by about 25% against measured oxides. That one was 1.6 to 1.8 times too high for five of nine films with much La or Zr, and only 0.4 to 0.6 of the four highest measured constants, those of Nb₂O₅, SrTa₂O₆, LaLuO₃ and a bismuth borate.", "electronic_dielectric_constant": 2.36, "static_dielectric_constant": 5.28, "mean_born_charges_e": {"Al": 2.65, "O": -1.66, "Si": 3.21, "Zn": 1.94}}, "run_times": ["r²SCAN+rVV10 relaxation, perturbation theory with a field and Allen–Feldman sums in our DFT code (101 atoms): 499 s on 16 vCPUs (AMD EPYC)."]}